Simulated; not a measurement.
{"formula": "CaAgScS3", "space_group": "P2_1/m", "property": "point defect", "of": {"defect": "S vacancy", "site": ["S", "2e", 0.6905, 0.25, 0.9583]}, "method": {"name": "r²SCAN supercell at one k-point, searched from several starting structures in PBEsol, corrected for its size, and set against HSE06's band edges", "program": "VASP 6.6.1, with our DFT code for the band edges and the permittivity, and pydefect 0.10.1 for the correction", "known_error": "Seven anion vacancies' levels were 0.6 eV from measured ones on average; formation energies were 0.5 eV off for Schottky and Frenkel pairs, nearly all in halides, and a like calculation of neutral oxygen vacancies was 0.8 eV off."}, "notes": ["Charges from +2 to 0 were calculated, in a supercell of 48 atoms whose images lie 10.0 Å apart. There, at one mean-value k-point, away from Γ, VASP relaxed nine defect structures with PBEsol, and then, with r²SCAN, the best at each charge that the defect held. A relaxation stops, often at its first step in the second functional, once it is predicted to gain under 4 meV more in the first or 8 meV in the second, and that gain is counted. One that runs out of steps may have up to 50 meV left. The size correction (after Kumagai and Oba) uses a static permittivity of 16 to 30 by axis. Of three sites it is on the one that is lowest at a charge of +2, by 0.54 and 0.77 eV in PBEsol. Its other charges were started only there, and on another site its levels may differ.", "The remaining notes are on the crystal's structure and ground state.", "r²SCAN puts Cu's and Ag's filled d levels too high, so such a compound's gap is typically 0.6 to 1.1 eV too narrow, and can close."], "caution": "Some of these results are doubtful; see the notes after them.", "values": {"host_band_gap_eV": 1.56, "stable_charges": [2, 0], "further_charges_may_be_stable": true, "transition_levels": [{"charges": "+2/0", "above_valence_band_eV": 0.23, "below_conduction_band_eV": 1.32}], "formation_energy_with_fermi_level_at_valence_band_top_eV": {"+2": 0.58, "+1": 0.9, "0": 1.04}, "formation_energy_with_fermi_level_in_mid_gap_eV": 1.04, "growth_for_these_energies": {"favours_the_defect": "most", "chemical_potentials_from_elements_at_0_K_eV": {"S": -0.4}, "in_equilibrium_with": ["the phases into which the crystal would decompose, in its place", "elemental Ag", "solid CaS from the Materials Project", "solid AgScS₂ from the Materials Project", "solid CaSc₂S₄ from the Materials Project"]}, "opposite_growth": {"chemical_potentials_from_elements_at_0_K_eV": {"S": -0.03}, "in_equilibrium_with": ["the phases into which the crystal would decompose, in its place", "solid CaS from the Materials Project", "solid AgScS₂ from the Materials Project", "solid CaSc₂S₄ from the Materials Project", "solid AgS₂ (structure by analogy)"], "adds_to_formation_energy_eV": 0.38}, "capture_of_a_carrier": {"charge_before": 2, "captures": "electron", "zero_phonon_line_eV": 1.24, "relaxation_energy_eV": 0.99, "mean_phonon_energy_meV": 13, "huang_rhys_factor": 78.4, "classical_barrier_to_nonradiative_capture_eV": 0.02, "emission_peak_if_radiative_eV": null, "emission_width_at_300_K_eV": null}}, "structure": {"cell": {"a": 7.275, "b": 3.821, "c": 9.247, "beta": 106.5}, "sites": [["Ag", "2e", 0.112, 0.25, 0.0909], ["Ca", "2e", 0.26, 0.25, 0.7899], ["Sc", "2e", 0.6886, 0.25, 0.6536], ["S", "2e", 0.0659, 0.25, 0.3445], ["S", "2e", 0.567, 0.25, 0.3654], ["S", "2e", 0.6905, 0.25, 0.9583]], "relaxed_in": "r²SCAN", "starting_structure": "a calculated one from the Open Quantum Materials Database"}, "ground_state": {"method": "r²SCAN", "program": "our DFT code", "energy_above_hull_meV_per_atom": 80, "magnetic_order": "none"}, "notes_on_the_results": {"notes": ["From another starting structure this defect rearranged the whole cell, so a lower form exists, its energies are upper limits, and its levels may be wrong.", "Aligned by the mean electrostatic potential, HSE06's valence-band top lies 0.38 eV below r²SCAN's, and its conduction-band bottom 0.25 eV above r²SCAN's, whose gap is 0.93 eV with the supercell's settings. Unless it is said below, a deep level stays put while those edges move, so its depth changes by that edge's shift.", "The level (+2/0) takes more than one electron at once, but there the charge +1 lies 0.08 eV higher, so near that a negative U isn't shown.", "At a charge of +2, its 3 nearest Ag (at first 2.51 to 2.96 Å away) move by 0.1 to 0.3 Å outwards, its nearest Sc (at first 2.81 Å away) moves about 0.35 Å outwards, and its 2 nearest Ca (at first 2.95 Å away) move about 0.2 Å outwards. At a charge of 0, one Ag atom nearby moves 1.1 Å towards the site, and then has 3 S at 2.52 to 2.97 Å, 2 Ag at 2.72 Å and 1 Sc at 2.90 Å, while one other Ag atom moves 1.1 Å towards the site.", "These energies put the crystal 80 meV per atom above its competing phases of other formulas, so it is taken as level with them, which narrows the chemical potentials' range or fixes them.", "At a charge of +2 the defect can capture an electron from the conduction-band bottom, which frees 1.24 eV. The atoms then move, by 19.6 amu^½ Å in mass-weighted distance, and give 0.99 eV to phonons, so the emission peaks at 0.25 eV. Of that relaxation, 0.16 eV is the correction for the cell's size, mostly for the ions' polarisation beyond it. The motion and its forces are only those within the cell. By the forces that set off that motion, the phonons' mean energy is 13 meV, and so the Huang–Rhys factor is 78. That makes the band 0.26 eV wide at half its height in the cold, and 0.54 eV at 300 K. The two states' parabolas cross 0.02 eV up, which is the classical barrier to capture without light. Any error in HSE06's gap passes into these energies. This capture is at the level (+2/+1), 0.32 eV above the valence-band top and 1.24 eV below the conduction-band bottom. That isn't among the levels above, since the state at a charge of +1 misses being stable by 0.08 eV where it comes nearest. In that state, with one unpaired electron and 64% of the atoms' spin on three Ag and three S, its 3 nearest Ag (at first 2.51 to 2.96 Å away) move by up to 0.7 Å inwards, its nearest Sc (at first 2.81 Å away) moves about 0.3 Å outwards, and its 2 nearest Ca (at first 2.95 Å away) move about 0.45 Å outwards. Stiff modes rule the phonons' mean energy, so the Huang–Rhys factor is a lower bound. By these energies so much of what the capture frees goes to phonons that it would hardly give light, so its peak and width are only for information. In our tests in GaN, this method's emission peaks were 0.15 to 0.9 eV too low.", "No run was made at a negative charge, since the search stops where PBEsol shows no level of the defect's own for more electrons, so such a state isn't ruled out. That near the valence-band top, and at so high a charge, (+2/0) may not lie in the gap at all, given the error of the correction for the cell's size.", "No growth is in equilibrium with so unstable a crystal. Its own atoms' chemical potentials are on average 0.08 eV higher than those that are used, and one element's may be many times that, which would shift the formation energies, but not the levels.", "The level (+2/0) lies inside r²SCAN's own valence band, and would leave the gap if it moved with that edge to HSE06's. Only the nearest neighbours are listed, so longer bonds may be left out.", "The remark that a lower form exists rests on a run at a charge of +3, beyond the charges that were calculated here. So a further charge may be stable, but that doesn't show a lower form at any of these."]}, "run_times": {"this_property": ["Our DFT code, r²SCAN single point (12 atoms, 36 k-points): 8 s on 4 vCPUs (AMD EPYC).", "Our DFT code, HSE06 single point with band energies (12 atoms, 70 k-points, bands at 2 k-points): 2.1 min on 16 vCPUs (AMD EPYC).", "Our DFT code, r²SCAN single point with band energies (12 atoms, 80 k-points, bands at 4 k-points): 8 s on 4 vCPUs (AMD EPYC).", "Our DFT code, r²SCAN DFPT Γ-point phonons, permittivity and Born charges with their ground state (12 atoms, 96 k-points, further k-points of its own for the field's response): 1.7 min on 16 vCPUs (AMD EPYC).", "pydefect, finite-size charge corrections, 11 runs: 2 to 4 s each on 4 vCPUs (AMD EPYC), summing to 27 s.", "Its runs, timed or not, include those on the perfect crystal, and any on an element, but not those behind its hull of competing phases."]}}